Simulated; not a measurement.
{"property": "capture of carriers at a defect's level", "host": "Hf₀.₅Zr₀.₅O₂ in hafnia's polar orthorhombic form, with Hf and Zr in alternate (001) planes", "formula": "HfZrO4", "space_group": "Pc", "defect": "Ga on a site of Hf next to Ga on a site of Hf", "symbol": "Ga_Hf–Ga_Hf", "level": "(-1/-2)", "series": ["Capture at the levels of Ga_Hf–Ga_Hf in Hf₀.₅Zr₀.₅O₂ in hafnia's polar orthorhombic form, with Hf and Zr in alternate (001) planes", "Capture at the (-1/-2) level of Ga_Hf in Hf₀.₅Zr₀.₅O₂ in hafnia's polar orthorhombic form, with Hf and Zr in alternate (001) planes, alone and with a neighbouring defect"], "method": "Every value is calculated by DFT, and not measured, in our plane-wave PAW DFT code. Each is under its method's name: the screened hybrid HSE06; DD-r²SCAN, which is r²SCAN with a share of 1/ε∞ = 0.205 of unscreened exact exchange; the middle-range hybrid HISS; or plain r²SCAN, whose gap is too narrow. The cell has 144 sites, on r²SCAN's lattice, with one mean-value k-point and smooth cutoffs centred on 510 eV (HSE06 and HISS) and 540 eV (DD-r²SCAN and r²SCAN). Each charge's start came from a search of many sites, shapes and spins in r²SCAN and HSE06, on an earlier build. HSE06 relaxed those starts. To find two states that a downhill path joins, one charge's structure is then given the other charge and relaxed. Each method relaxed both states at those spins, and followed each along the line through the minima, with closed shells kept unpolarised. Lower electronic states were searched for at both minima's structures, and not at the other points. The points take a looser SCF tolerance than the default, which moved a test's energy by under 0.2 meV. Where the carrier leaves its orbital on the defect, the difference of the two curves is extended as a straight line. Levels have Kumagai and Oba's correction (Phys. Rev. B 89, 195205), and count from that method's own band edges. The ions beyond the cell are added, as a second vibration that a point charge displaces, to the relaxation energies, Huang–Rhys factors, light, barriers and cross-sections. Cross-sections follow Alkauskas, Yan and Van de Walle (Phys. Rev. B 90, 075202), on each method's anharmonic curves. All take HSE06's electron–phonon coupling with the bands within 26 meV of the edge, uncorrected for the cell's charge, and a point charge's Sommerfeld factor at HSE06's harmonic mean mass. That analysis is by our own code. There is no spin–orbit coupling, dispersion term, vibrational entropy or narrowing of the gap by vibrations.", "lab_check": {"result": "This kind missed most of the marks that were set before it was compared with measurements. Only its levels passed. The figures are HSE06's, mostly for Si, Ge and GaN, and no gate oxide or silicon nitride was checked.", "levels": "Passed in HSE06 and DD-r²SCAN, and missed in the other two. 55 of 57 were found, and missed by 0.13 eV on average (10% of the gap), and by up to 0.67. DD-r²SCAN's missed by 0.13, HISS's by 0.18 and r²SCAN's by 0.28. Differences within a host missed by 0.14 eV, which is 90% of their mean size, though those over 0.2 eV had the right sign in 93% of pairs. The only three in oxides (Ga₂O₃ and ZnO) were all about 0.4 eV too shallow (34 to 71% of their depth). HSE06's gaps of GaN and AlN are 8% too narrow, and the other hybrids' 5 to 16% too wide. Oxides' gaps may be further off.", "relaxation_energies": "Missed. 20 were too large by 0.17 eV on average (53% of the measured mean), as an offset and not a factor, and the other hybrids' were larger still. In GaN about 0.07 eV of that comes from how the measured ones are defined. Changes within a host were good to 28%, and those over 0.1 eV had the right sign in 96% of pairs. Ten phonon energies were 37% too low, largely as they leave out the ions beyond the cell.", "light": "Missed. All 16 energies were too low, by 0.45 eV on average (17%; DD-r²SCAN's missed by 12% and HISS's by 11%) and by up to 1.3 in ZnO, though changes over 0.2 eV within a host all had the right sign. Ten widths in GaN were within 11% on average, but their order was unreliable.", "cross_sections": "Missed badly. 30 of 44 got a value. The 16 that release under three times their relaxation energy were off by a median factor of 10, and by up to 10⁵. The other 14 were off by a median factor of about 6,000, and by up to 10¹⁰ or more, nearly all too low, as were all 7 at attractive centres.", "barriers": "Missed. The cross-sections' own had a value for only 11, which missed by 0.02 eV on average, or as much as their size. Of the 16 classical barriers on the curves, 8 were under 0.1 eV, and the rest were 0.12 to 2.3 eV. So a high barrier or a small cross-section here doesn't show that the real capture is slow."}, "known_error": "A random sample, of 69 levels of 25 defects, was repeated in HSE06 in a cell about twice as large, at one k-point. In gaps over 2 eV the levels moved by 0.3% of the gap on average, the relaxation energies by 1.5% of their mean and the barriers by 5% of theirs. In narrower gaps those were 1.3%, 7% and 27%, the last mostly in a few cases. Cross-sections typically moved under twofold, but at worst by over 10⁵ (in Ge). By the later, fuller set of those repeats, about one in nine distances between the minima, and one in seven Huang–Rhys factors, moved by 10% or more. Searching 26 crossings in all coordinates changed their barriers by about 20% of their mean, and lowered 5 by over 0.1 eV. In a small cell, VASP's HSE06 repeated 172 sums of the two relaxation energies to 0.3% of their mean in the wider gaps, and to 0.5% in the narrower. In one more it ended in another electronic state, and was 55% higher. A barrier that rests on an extended curve is rough. Searching 61 defects again, with three times the random moves, found a lower state at 7 of their 183 stable charges (4%).", "definitions": "Q is the mass-weighted distance along the straight line from the higher charge's minimum (x = 0) to the lower's (x = 1). A charge's relaxation energy is its energy at the other's structure above its own minimum. Its phonon energy is from the cell's curvature along Q about that minimum, and its Huang–Rhys factor counts the phonons in its relaxation. A barrier on the curves is the least classical energy at which the two states meet, with the carrier at its band's edge. Tunnelling or a crossing off the line can make a real activation energy far lower, and a repulsive centre's field adds to it. Marcus's is (released − λ)²/4λ, for the mean relaxation energy λ, where the two are within twofold. A capture is inverted if it releases more than the final charge's relaxation energy. Light's energies are vertical ones, between the level and that band's edge. They're given where they lie in the gap and both charges keep the carrier on the defect, and don't show that it glows. A width is at half height, for a Gaussian. It takes one vibration along the line for all those in the cell, and so is narrower than they would give wherever soft and stiff ones both take part. A cross-section is for direct capture by many phonons alone, into one final structure, and is the coefficient over √(3kT/m), with the density-of-states mass. It leaves out capture through excited or hydrogen-like states, other vibrations, Auger capture and light, so a real one can be far larger. The carrier is taken to be in its band, though many oxides trap holes by themselves. A host's atom between the sites, with an empty site beside it, has sometimes just swung aside by about 1 Å, with its bonds whole. A small v is a vacancy.", "notes_with_values_in_HSE06_unless_they_name_another_method": ["In this host HSE06 traps a hole with no defect, about 0.35 eV from its band's edge. So a defect binds one only by as much as its level is deeper than that.", "Some of these results are doubtful; see the notes after them."], "band_gap_eV": {"HSE06": 5.62, "DD-r²SCAN": 6.33, "HISS": 6.49, "r²SCAN": 4.47}, "level_above_valence_band_eV": {"HSE06": 1.3, "DD-r²SCAN": 1.73, "HISS": 1.88, "r²SCAN": 0.62}, "distance_between_the_minima_u½Å": {"HSE06": 3.92, "DD-r²SCAN": 3.95, "HISS": 4.06, "r²SCAN": 3.57}, "longest_move_of_an_atom_Å": {"HSE06": 0.38, "DD-r²SCAN": 0.35, "HISS": 0.35, "r²SCAN": 0.33}, "part_of_each_relaxation_energy_from_ions_beyond_the_cell_eV": 0.29, "states": [{"charge": -1, "net_spin_μB": 1, "structure_in_HSE06": "One Ga lies 0.30 Å from a 7-fold site of Hf, with 6 O at 1.90 to 2.14 Å. One Ga lies on a 7-fold site of Hf, with 5 O at 1.90 to 2.33 Å. Those two atoms are 3.98 Å apart.", "relaxation_is_a_rough_one_from_an_extended_curve_in": "HSE06 and r²SCAN", "relaxation_energy_eV": {"HSE06": 1.39, "DD-r²SCAN": 1.44, "HISS": 1.67, "r²SCAN": 1.12}, "phonon_energy_meV": {"HSE06": 28, "DD-r²SCAN": 28, "HISS": 29, "r²SCAN": 26}, "Huang_Rhys_factor": {"HSE06": 43.0, "DD-r²SCAN": 44.0, "HISS": 51.0, "r²SCAN": 36.0}}, {"charge": -2, "net_spin_μB": 0, "structure_in_HSE06": "One Ga lies on a 7-fold site of Hf, with 6 O at 1.91 to 2.24 Å. One Ga lies on a 7-fold site of Hf, with 6 O at 1.92 to 2.32 Å. Those two atoms are 3.55 Å apart.", "relaxation_energy_eV": {"HSE06": 1.75, "DD-r²SCAN": 1.75, "HISS": 1.82, "r²SCAN": 1.51}, "phonon_energy_meV": {"HSE06": 32, "DD-r²SCAN": 32, "HISS": 31, "r²SCAN": 32}, "Huang_Rhys_factor": {"HSE06": 49.0, "DD-r²SCAN": 50.0, "HISS": 53.0, "r²SCAN": 41.0}}], "electron_capture": {"reaction": "Ga_Hf–Ga_Hf(-1) + e⁻ → Ga_Hf–Ga_Hf(-2)", "centre": "repulsive", "energy_released_eV": {"HSE06": 4.32, "DD-r²SCAN": 4.6, "HISS": 4.61, "r²SCAN": 3.85}, "Marcus's_barrier_eV": {"HSE06": 1.2, "DD-r²SCAN": 1.42, "HISS": 1.18, "r²SCAN": 1.22}, "emitted_light_eV": {"HSE06": 2.57, "DD-r²SCAN": 2.86, "HISS": 2.79, "r²SCAN": 2.34}, "its_width_at_0_K_eV": {"HSE06": 0.59, "DD-r²SCAN": 0.59, "HISS": 0.59, "r²SCAN": 0.57}, "absorbed_light_that_frees_the_carrier_eV": {"DD-r²SCAN": 6.04, "HISS": 6.28}, "direct_multiphonon_cross_section_at_300_K_cm²": {"HSE06": "under 1e-24", "DD-r²SCAN": "under 1e-24", "HISS": "under 1e-24", "r²SCAN": "under 1e-24"}, "in_HSE06": {"coupling_eV_per_u½Å": 0.015, "coupling_taken_at": "Ga_Hf–Ga_Hf(-1)", "Sommerfeld_factor_at_300_K": 0.015}}, "hole_capture": {"reaction": "Ga_Hf–Ga_Hf(-2) + h⁺ → Ga_Hf–Ga_Hf(-1)", "centre": "attractive", "energy_released_eV": {"HSE06": 1.3, "DD-r²SCAN": 1.73, "HISS": 1.88, "r²SCAN": 0.62}, "barrier_rests_on_an_extended_curve_in": "HSE06, DD-r²SCAN, HISS and r²SCAN", "barrier_on_the_curves_eV": {"HSE06": 0.0, "DD-r²SCAN": 0.03, "HISS": 0.01, "r²SCAN": 0.07}, "Marcus's_barrier_eV": {"HSE06": 0.01, "DD-r²SCAN": 0.0, "HISS": 0.0, "r²SCAN": 0.09}, "emitted_light_eV": {"DD-r²SCAN": 0.29, "HISS": 0.22}, "absorbed_light_that_frees_the_carrier_eV": {"HSE06": 3.05, "DD-r²SCAN": 3.48, "HISS": 3.7, "r²SCAN": 2.12}, "doubts_on_the_cross_section": "A value over 1.7e-14 cm² passes what s-wave scattering allows at 300 K, so it only shows that the capture is very fast.", "direct_multiphonon_cross_section_at_300_K_cm²": {"HSE06": 9.6e-13, "DD-r²SCAN": 5.4e-13, "HISS": 8e-13, "r²SCAN": 7.4e-14}, "its_range_among_the_hybrids_in_decades": 0.2, "in_HSE06": {"coupling_eV_per_u½Å": 0.034, "coupling_taken_at": "Ga_Hf–Ga_Hf(-1)", "Sommerfeld_factor_at_300_K": 18.0, "coefficient_at_300_K_cm³_per_s": 7.1e-06, "cross_section_cm²": {"150 K": 2.2e-12, "450 K": 5.6e-13}, "its_activation_energy_near_300_K_eV": -0.03}}, "agreement_between_methods": {"the_level_lies": {"in the gap's lower half": "HSE06, DD-r²SCAN, HISS and r²SCAN"}, "the_lower_barrier_on_the_curves_is": {"the hole's": "HSE06, DD-r²SCAN, HISS and r²SCAN"}, "the_electron's_capture_is": {"inverted": "HSE06, DD-r²SCAN, HISS and r²SCAN"}, "the_hole's_capture_is": {"not inverted": "HSE06 and r²SCAN", "inverted": "DD-r²SCAN and HISS"}, "range_of_λ_among_the_hybrids_as_percent_of_its_mean": 11}, "atoms_in_HSE06": {"orbital_that_takes_the_carrier": "By Löwdin's projections at x = 0.5 and one k-point, which can make like atoms differ, it has 58% on O2 (mostly p), 21% on O10 (mostly p) and 6% on O1 (mostly p), and 2% on the half of the atoms that is furthest from the defect.", "bonds_and_near_distances_that_change_most_Å_from_-1_to_-2": ["O2–Ga2 2.699 → 2.087", "O2–O10 2.27 → 2.67", "O8–Ga1 2.023 → 2.236", "O3–Ga2 1.922 → 2.093", "O14–Zr1 2.287 → 2.456", "Zr1–O2 2.189 → 2.088", "O1–Hf1 2.231 → 2.149"], "columns": "atom | place at x = 0, in Å from the defect's middle | move to x = 1, in Å | moments at x = 0 and 1, in μB | Bader charges likewise", "nearest_atoms": ["Ga1 | 1.45 -1.37 0.04 | -0.07 0.19 -0.10 | 0.00 0.00 | 2.05 2.03", "Ga2 | -1.45 1.37 -0.04 | 0.20 -0.15 -0.04 | 0.01 0.00 | 2.02 2.03", "O1 | -2.17 -0.16 -0.90 | -0.11 -0.01 0.00 | 0.03 0.00 | -1.36 -1.36", "O2 | 0.70 0.04 -1.00 | -0.33 0.17 0.08 | 0.67 0.00 | -0.91 -1.34", "O3 | -2.71 2.38 0.99 | 0.04 -0.03 -0.03 | 0.00 0.00 | -1.37 -1.36", "O4 | -0.81 0.42 1.55 | -0.01 -0.01 0.10 | 0.00 0.00 | -1.34 -1.35", "O5 | -0.01 -2.29 0.97 | -0.01 0.04 -0.02 | 0.00 0.00 | -1.37 -1.36", "O6 | -0.45 2.46 -1.34 | 0.00 0.12 0.00 | 0.01 0.00 | -1.37 -1.38", "O7 | 1.83 -0.29 1.65 | 0.00 0.02 -0.04 | 0.00 0.00 | -1.36 -1.36", "O8 | 2.58 -2.64 1.11 | 0.00 0.00 0.00 | 0.00 0.00 | -1.37 -1.37", "O9 | 2.26 -2.60 -1.40 | -0.05 0.05 0.00 | 0.00 0.00 | -1.38 -1.38", "O10 | 2.95 -0.20 -0.95 | 0.06 -0.02 0.02 | 0.24 0.00 | -1.23 -1.36", "O11 | -0.07 2.82 1.16 | 0.03 -0.04 0.00 | 0.00 0.00 | -1.37 -1.36", "O12 | -3.12 2.56 -1.56 | -0.02 0.03 -0.04 | 0.00 0.00 | -1.34 -1.33", "Zr1 | 0.96 1.37 -2.72 | -0.07 -0.06 0.11 | 0.00 0.00 | 2.74 2.73", "Hf1 | -3.98 -1.23 -0.16 | -0.02 0.00 0.00 | 0.00 0.00 | 2.77 2.77", "O13 | 5.61 0.39 -0.93 | 0.04 0.01 0.00 | 0.01 0.00 | -1.38 -1.38", "O14 | 2.54 2.42 -3.99 | 0.03 0.02 -0.01 | 0.00 0.00 | -1.39 -1.39"]}, "curves_in_HSE06": {"columns": "x | Q in u½Å | the cell's energy in eV above its own minimum, of Ga_Hf–Ga_Hf(-1) | of Ga_Hf–Ga_Hf(-2). Brackets mark a point that the curve leaves out, as one charge's electrons are changing their state there or before it, and a dash one that wasn't obtained.", "points": ["-1.19 | -4.65 | 2.629 | 7.370", "-0.90 | -3.54 | 1.425 | 5.471", "-0.62 | -2.42 | 0.624 | 3.865", "-0.33 | -1.30 | 0.168 | 2.581", "0.00 | 0.00 | 0.000 | 1.460", "0.25 | 0.98 | 0.083 | 0.838", "0.50 | 1.96 | 0.309 | 0.388", "0.75 | 2.94 | 0.641 | 0.104", "1.00 | 3.92 | (1.020) | 0.000", "1.30 | 5.07 | (1.339) | 0.192", "1.51 | 5.90 | – | 0.659", "1.70 | 6.64 | – | 1.472", "1.86 | 7.30 | – | 2.685"]}, "host_crystal": {"primitive_cell_Å": ["0.0000 5.0511 0.0000", "-0.0077 0.0000 5.0781", "5.2654 0.0000 -0.0080"], "supercell_matrix": [[-2, 1, -1], [1, -2, -1], [-1, -2, 1]], "nearest_image_Å": 12.5, "means_over_directions_in_r²SCAN": {"optical_permittivity": 4.88, "static_permittivity": 23.6, "mean_longitudinal_optical_phonon_meV": 83}, "masses_of_one_band_and_valley_in_HSE06": {"electron": {"density_of_states": 1.8, "harmonic_mean": 1.8}, "hole": {"density_of_states": 2.5, "harmonic_mean": 1.7}}}, "notes_on_the_results": {"notes_with_values_in_HSE06_unless_they_name_another_method": ["Ga_Hf–Ga_Hf(-1) is never the lowest charge (a negative U), by at least 0.37 eV: 0 and -2 are equal at 1.68 eV from the valence band's edge."]}, "run_times": ["HSE06 relaxation and search for lower electronic states in our DFT code, 3 runs (144 atoms): 25 to 32 s each on one H100.", "HSE06 in our DFT code: both charges' relaxations, the points of both curves, and the searches for lower electronic states (144 atoms): 198 s on one H100.", "HSE06 relaxation of the perfect supercell, and band edges in the primitive cell, in our DFT code (144 atoms): 24 s on one H200.", "HSE06 electron–phonon couplings with the band edges in our DFT code (144 atoms): 167 s on one H100.", "DD-r²SCAN in our DFT code: both charges' relaxations, the points of both curves, and the searches for lower electronic states (144 atoms): 270 s on one H100.", "DD-r²SCAN relaxation of the perfect supercell, and band edges in the primitive cell, in our DFT code (144 atoms): 24 s on one H200.", "HISS in our DFT code: both charges' relaxations, the points of both curves, and the searches for lower electronic states (144 atoms): 288 s on one H100.", "HISS relaxation of the perfect supercell, and band edges in the primitive cell, in our DFT code (144 atoms): 34 s on one H200.", "r²SCAN in our DFT code: both charges' relaxations, the points of both curves, and the searches for lower electronic states (144 atoms): 812 s on 32 vCPUs (Intel Xeon 6975P-C).", "r²SCAN relaxation of the perfect supercell, and band edges in the primitive cell, in our DFT code (144 atoms): 17 s on 32 vCPUs (AMD EPYC)."]}